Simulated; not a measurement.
{"material": "P-3m1 PtSe₂(0001) on P6₃/mmc Ti₂AlN(0001)", "family": "joints between two conductors", "design": {"substrate": "Ti2AlN", "film": "PtSe2", "fit": 1}, "method": "One abrupt interface between two stoichiometric slabs in vacuum, at 0 K, with the film strained to the substrate. Indices are on the axes of each space group's standard setting. Each crystal was relaxed beforehand in r²SCAN+rVV10 in VASP. The learned potential PET-MAD ranked its faces and endings, and with D3 chose the arrangement, and but for magnetic metals and some other magnets set the film's thinning and inner displacements and each slab's far face, which DFT holds as they are. r²SCAN+rVV10 in our DFT code (PAW, 480 eV, dipole correction) relaxed up to 6 Å on each side of the interface, and the same atoms of each slab alone, for up to three pairs of endings. The values are those of the pair with the highest work of separation less the cost of its two cuts, which is the potential's less what the bare slabs gain in DFT.", "check_against_measurements": {"summary": "The works were compared with published values for 30 pairs. The 6 pairs of solid elements, whose values rest on estimated surface energies, were 0.27 J/m² off (root mean square), but the 24 of a metal on a carbide, nitride or boride, mostly measured as liquid drops and then raised by 28% (the median by which the solid metals' calculated surface energies exceed their liquids' measured surface tensions), were 1.3 J/m² too high on average, and their differences hardly beat predicting none (1.15 against 1.26 J/m²). The work functions of 41 faces, nearly all of elements, were 0.31 eV off, and 0.11 eV too low on average. Works between other compounds, and the distance, are unchecked. About a fifth of the library was added after this comparison: most of its magnets, ordered alloys and semimetals, every crystal of over 24 atoms, and those with Pr, Nd or a noble gas.", "properties": {"work of separation": {"bar": "missed, with an error in a change of 1.18 J/m², against a bar of 0.45 and 1.44 for predicting no change", "least_change_taken_as_resolved": "1.45 J/m²"}, "contact potential": {"bar": "missed, with an error in a change of 0.41 eV, against a bar of 0.30 and 0.82 for predicting no change", "least_change_taken_as_resolved": "0.45 eV"}}}, "warnings": ["Nothing tests how far the two crystals would react in time, or whether this interface could be grown. Other faces, endings or oxygen contents can give very different values."], "caution": "Some of these results are doubtful; see the notes after them.", "substrate": {"formula": "Ti2AlN", "space_group": "P6_3/mmc", "lattice_lengths_A": [2.975, 2.975, 13.605], "face": "(0001)", "cells_in_the_ending": 1, "outer_planes_before_relaxing": "Ti, N at 1.2 Å, Ti at 2.3 Å", "on_the_relaxed_bare_face": "each element's outermost atom lies at a depth of 0.0 Å for Ti, 1.1 Å for N and 4.5 Å for Al", "bare_work_function_eV": 4.87}, "film": {"formula": "PtSe2", "space_group": "P-3m1", "lattice_lengths_A": [3.73, 3.73, 5.346], "face": "(0001)", "cells_in_the_ending": 1, "outer_planes_before_relaxing": "Se, Pt at 1.3 Å, Se at 2.6 Å", "on_the_relaxed_bare_face": "each element's outermost atom lies at a depth of 0.0 Å for Se and 1.3 Å for Pt", "note": "The lattice lengths are the unstrained crystal's, and the bare levels the strained film's.", "bare_work_function_eV": 4.95}, "fit": "12 cells of PtSe₂(0001) on 19 of Ti₂AlN(0001), with [01-10] along [7-810], in 145.6 Å² and 260 atoms; the film is strained by +0.4% and +0.4% in the plane and −0.6% along its normal", "values": {"work_of_separation_J_per_m2": 2.92, "shortest_distance_across_A": 2.37, "contact_potential_eV": 0.08}, "standard_errors": {"contact_potential_eV": 0.17}, "definitions": {"work_of_separation_J_per_m2": "The energy to part the interface into two relaxed slabs, with the film still strained.", "shortest_distance_across_A": "The shortest distance between an atom of the substrate and one of the film.", "contact_potential_eV": "The film's work function less the substrate's, on the bare faces that join.", "standard_errors": "Rough allowances for tied endings, a field in a slab, charge in r²SCAN's bands or a semimetal's gap on the k-mesh. They aren't statistical, and leave out the method's own error."}, "search": ["the learned potential PET-MAD, with D3's dispersion, relaxed 32 placings of 2 pairs of endings, and has a work of separation of 3.21 J/m² for this one", "Ti₂AlN ends, before relaxing and in one cell of its face, in Ti, N at 1.2 Å, Ti at 2.3 Å", "PtSe₂ ends, before relaxing and in one cell of its face, in Se, Pt at 1.3 Å, Se at 2.6 Å"], "other_endings": [], "bonding": "shortest distance across 2.37 Å (Se–Ti, the film's atom first); contacts within 1.17 times their covalent radii and 0.7 Å of both atoms' shortest: Se–Ti 22.7 per nm² at 2.37–3.12 Å, Pt–Ti 2.1 per nm² at 2.72–3.11 Å", "structure": {"cell_A": [[-1.488, -12.883, 0.0], [10.413, -7.73, 0.0], [0.0, 0.0, 40.32]], "symbols": "Al Ti N Ti Al Ti N Ti Al Ti N Ti Al Ti N Ti Al Ti N Ti Al Ti N Ti Al Ti N Ti Al Ti N Ti Al Ti N Ti Al Ti N Ti Al Ti N Ti Al Ti N Ti Al Ti N Ti Al Ti N Ti Al Ti N Ti Al Ti N Ti Al Ti N Ti Al Ti N Ti Al Ti N Ti Al Ti N Ti Al Ti N Ti Al Ti N Ti Al Ti N Ti Al Ti N Ti Al Ti N Ti Al Ti N Ti Al Ti N Ti Al Ti N Ti Al Ti N Ti Al Ti N Ti Al Ti N Ti Al Ti N Ti Al Ti N Ti Al Ti N Ti Al Ti N Ti Al Ti N Ti Al Ti N Ti Al Ti N Ti Se Pt Se Se Pt Se Se Pt Se Se Pt Se Se Pt Se Se Pt Se Se Pt Se Se Pt Se Se Pt Se Se Pt Se Se Pt Se Se Pt Se Se Pt Se Se Pt Se Se Pt Se Se Pt Se Se Pt Se Se Pt Se Se Pt Se Se Pt Se Se Pt Se Se Pt Se Se Pt Se Se Pt Se Se Pt Se Se Pt Se Se Pt Se Se Pt Se Se Pt Se Se Pt Se Se Pt Se Se Pt Se Se Pt Se Se Pt Se Se Pt Se Se Pt Se", "substrate_atoms": 152, "positions_from_the_learned_potential_A": [[2.98, -13.74, 6.95], [4.46, -14.6, 9.17], [2.97, -15.46, 10.35], [2.97, -13.74, 11.51], [4.46, -14.6, 13.71], [2.97, -13.72, 15.96], [2.98, -15.44, 17.06], [4.5, -14.64, 18.23], [1.49, -11.17, 6.95], [2.97, -12.02, 9.17], [1.49, -12.88, 10.35], [1.49, -11.16, 11.51], [2.98, -12.02, 13.71], [1.48, -11.14, 16.03], [1.48, -12.89, 17.16], [3.0, -12.07, 18.31], [0.0, -8.59, 6.95], [1.49, -9.45, 9.17], [-0.0, -10.31, 10.35], [-0.0, -8.59, 11.51], [1.49, -9.45, 13.71], [0.02, -8.6, 16.04], [-0.01, -10.31, 17.24], [1.49, -9.45, 18.45], [7.44, -16.32, 6.95], [8.93, -17.18, 9.17], [7.44, -18.04, 10.35], [7.44, -16.32, 11.51], [8.93, -17.18, 13.71], [7.47, -16.33, 15.96], [7.43, -18.04, 17.09], [8.89, -17.18, 18.33], [5.95, -13.74, 6.95], [7.44, -14.6, 9.17], [5.95, -15.46, 10.35], [5.95, -13.74, 11.51], [7.44, -14.6, 13.71], [5.95, -13.76, 15.91], [5.97, -15.49, 17.05], [7.42, -14.55, 18.24], [4.46, -11.17, 6.95], [5.95, -12.02, 9.17], [4.46, -12.88, 10.35], [4.46, -11.16, 11.51], [5.95, -12.02, 13.71], [4.43, -11.17, 15.95], [4.47, -12.9, 17.09], [6.0, -12.06, 18.15], [2.98, -8.59, 6.95], [4.46, -9.45, 9.17], [2.97, -10.31, 10.35], [2.97, -8.59, 11.51], [4.46, -9.45, 13.71], [2.95, -8.61, 16.03], [2.98, -10.32, 17.23], [4.51, -9.49, 18.29], [1.49, -6.01, 6.95], [2.97, -6.87, 9.17], [1.49, -7.73, 10.35], [1.49, -6.01, 11.51], [2.98, -6.87, 13.71], [1.5, -6.05, 15.96], [1.49, -7.72, 17.24], [3.0, -6.84, 18.31], [0.0, -3.44, 6.95], [1.49, -4.3, 9.17], [-0.0, -5.15, 10.35], [-0.0, -3.44, 11.51], [1.49, -4.29, 13.71], [0.02, -3.45, 15.86], [0.02, -5.14, 17.06], [1.5, -4.24, 18.15], [8.93, -13.74, 6.95], [-0.0, -6.87, 9.17], [8.92, -15.46, 10.35], [8.92, -13.74, 11.51], [0.0, -6.87, 13.71], [8.96, -13.78, 15.93], [8.93, -15.45, 17.17], [-0.01, -6.8, 18.34], [7.44, -11.17, 6.95], [8.93, -12.02, 9.17], [7.44, -12.88, 10.35], [7.44, -11.16, 11.51], [8.93, -12.02, 13.71], [7.42, -11.18, 15.85], [7.47, -12.89, 16.99], [8.93, -11.95, 18.09], [5.95, -8.59, 6.95], [7.44, -9.45, 9.17], [5.95, -10.31, 10.35], [5.95, -8.59, 11.51], [7.44, -9.45, 13.71], [5.9, -8.6, 15.92], [5.95, -10.33, 17.05], [7.48, -9.48, 18.1], [4.46, -6.01, 6.95], [5.95, -6.87, 9.17], [4.46, -7.73, 10.35], [4.46, -6.01, 11.51], [5.95, -6.87, 13.71], [4.44, -6.04, 15.95], [4.47, -7.75, 17.15], [6.0, -6.88, 18.23], [2.98, -3.44, 6.95], [4.46, -4.3, 9.17], [2.97, -5.15, 10.35], [2.97, -3.44, 11.51], [4.46, -4.29, 13.71], [2.99, -3.44, 15.91], [2.98, -5.15, 17.09], [4.47, -4.26, 18.24], [0.0, -13.74, 6.95], [1.49, -14.6, 9.17], [1.49, -2.58, 10.35], [-0.0, -13.74, 11.51], [1.49, -14.6, 13.71], [0.02, -13.7, 15.93], [1.48, -2.54, 17.0], [1.46, -14.65, 18.24], [8.93, -18.9, 6.95], [-0.0, -12.02, 9.17], [10.41, -7.73, 10.35], [8.92, -18.89, 11.51], [0.0, -12.02, 13.71], [8.95, -18.87, 15.96], [10.39, -7.72, 17.07], [-0.06, -12.06, 18.32], [8.93, -8.59, 6.95], [-0.0, -1.72, 9.17], [8.92, -10.31, 10.35], [8.92, -8.59, 11.51], [0.0, -1.72, 13.71], [8.93, -8.56, 15.86], [8.92, -10.3, 16.9], [-0.05, -1.75, 18.1], [7.44, -6.01, 6.95], [8.93, -6.87, 9.17], [7.44, -7.73, 10.35], [7.44, -6.01, 11.51], [8.93, -6.87, 13.71], [7.43, -6.01, 15.91], [7.42, -7.76, 17.0], [8.87, -6.89, 18.16], [4.46, -16.32, 6.95], [5.95, -17.18, 9.17], [5.95, -5.15, 10.35], [4.46, -16.32, 11.51], [5.95, -17.18, 13.71], [4.46, -16.33, 15.91], [5.92, -5.17, 17.06], [5.91, -17.2, 18.22], [5.49, -7.74, 33.37], [5.24, -9.89, 32.07], [3.51, -8.6, 30.8], [5.49, -7.73, 28.1], [5.24, -9.88, 26.8], [3.51, -8.59, 25.51], [5.44, -7.61, 23.08], [5.23, -9.72, 21.8], [3.35, -8.5, 20.28], [4.0, -4.31, 33.37], [3.76, -6.45, 32.07], [2.02, -5.16, 30.8], [4.0, -4.3, 28.1], [3.76, -6.44, 26.8], [2.02, -5.16, 25.51], [3.94, -4.3, 23.11], [3.66, -6.41, 21.86], [1.81, -5.4, 20.26], [0.28, -3.88, 33.37], [0.04, -6.02, 32.07], [8.71, -12.46, 30.8], [0.29, -3.87, 28.1], [0.04, -6.01, 26.8], [8.72, -12.46, 25.51], [0.16, -3.92, 22.8], [-0.09, -6.18, 21.78], [8.54, -13.01, 20.19], [4.75, -14.18, 33.37], [4.5, -16.33, 32.07], [2.76, -15.04, 30.8], [4.75, -14.17, 28.1], [4.5, -16.32, 26.8], [2.76, -15.03, 25.51], [4.75, -14.15, 23.13], [4.48, -16.32, 21.93], [2.99, -14.91, 20.24], [1.03, -13.75, 33.37], [2.27, -3.02, 32.07], [0.53, -1.73, 30.8], [1.03, -13.74, 28.1], [2.27, -3.01, 26.8], [0.53, -1.72, 25.51], [1.16, -13.77, 23.07], [2.32, -3.08, 21.78], [0.84, -1.67, 20.33], [9.21, -8.17, 33.37], [8.96, -10.32, 32.07], [7.23, -9.03, 30.8], [9.21, -8.16, 28.1], [8.96, -10.31, 26.8], [7.23, -9.02, 25.51], [9.31, -8.11, 22.93], [8.98, -10.23, 21.52], [7.1, -8.78, 20.36], [3.26, -10.75, 33.37], [3.01, -12.89, 32.07], [1.28, -11.61, 30.8], [3.26, -10.74, 28.1], [3.01, -12.88, 26.8], [1.28, -11.6, 25.51], [3.3, -10.64, 23.13], [3.1, -12.83, 21.85], [1.44, -11.52, 20.29], [-0.46, -10.32, 33.37], [-0.71, -12.46, 32.07], [7.97, -18.91, 30.8], [-0.46, -10.31, 28.1], [-0.71, -12.45, 26.8], [7.97, -18.9, 25.51], [-0.38, -10.36, 23.14], [-0.53, -12.48, 21.78], [8.26, -18.95, 20.27], [6.23, -17.62, 33.37], [7.47, -6.88, 32.07], [5.74, -5.59, 30.8], [6.24, -17.61, 28.1], [7.47, -6.87, 26.8], [5.74, -5.59, 25.51], [6.23, -17.63, 23.12], [7.49, -6.77, 21.81], [5.49, -5.47, 20.25], [1.77, -7.31, 33.37], [1.52, -9.46, 32.07], [-0.21, -8.17, 30.8], [1.77, -7.3, 28.1], [1.52, -9.45, 26.8], [-0.21, -8.16, 25.51], [1.69, -7.33, 23.14], [1.54, -9.46, 21.81], [-0.21, -8.4, 20.28], [8.47, -14.61, 33.37], [8.22, -16.76, 32.07], [6.48, -15.47, 30.8], [8.47, -14.6, 28.1], [8.22, -16.75, 26.8], [6.48, -15.46, 25.51], [8.37, -14.72, 23.07], [8.22, -16.86, 21.85], [6.44, -15.8, 20.23], [6.98, -11.18, 33.37], [6.73, -13.32, 32.07], [4.99, -12.04, 30.8], [6.98, -11.17, 28.1], [6.73, -13.31, 26.8], [5.0, -12.03, 25.51], [7.05, -11.12, 22.81], [6.64, -13.37, 21.83], [4.9, -11.76, 20.29]], "relaxed_positions_A": [[2.98, -13.74, 6.95], [4.46, -14.6, 9.17], [2.97, -15.46, 10.35], [2.97, -13.74, 11.51], [4.46, -14.6, 13.71], [2.98, -13.7, 15.95], [3.01, -15.42, 17.02], [4.55, -14.64, 18.18], [1.49, -11.17, 6.95], [2.97, -12.02, 9.17], [1.49, -12.88, 10.35], [1.49, -11.16, 11.51], [2.98, -12.02, 13.71], [1.49, -11.14, 16.07], [1.5, -12.88, 17.18], [3.05, -12.04, 18.37], [0.0, -8.59, 6.95], [1.49, -9.45, 9.17], [-0.0, -10.31, 10.35], [-0.0, -8.59, 11.51], [1.49, -9.45, 13.71], [0.02, -8.59, 16.05], [-0.01, -10.32, 17.24], [1.48, -9.44, 18.45], [7.44, -16.32, 6.95], [8.93, -17.18, 9.17], [7.44, -18.04, 10.35], [7.44, -16.32, 11.51], [8.93, -17.18, 13.71], [7.48, -16.34, 15.94], [7.41, -18.07, 17.11], [8.88, -17.23, 18.34], [5.95, -13.74, 6.95], [7.44, -14.6, 9.17], [5.95, -15.46, 10.35], [5.95, -13.74, 11.51], [7.44, -14.6, 13.71], [5.98, -13.75, 15.91], [5.98, -15.51, 17.02], [7.41, -14.63, 18.27], [4.46, -11.17, 6.95], [5.95, -12.02, 9.17], [4.46, -12.88, 10.35], [4.46, -11.16, 11.51], [5.95, -12.02, 13.71], [4.45, -11.16, 15.99], [4.5, -12.9, 17.12], [6.05, -12.1, 18.22], [2.98, -8.59, 6.95], [4.46, -9.45, 9.17], [2.97, -10.31, 10.35], [2.97, -8.59, 11.51], [4.46, -9.45, 13.71], [2.96, -8.6, 16.06], [2.99, -10.31, 17.25], [4.53, -9.46, 18.4], [1.49, -6.01, 6.95], [2.97, -6.87, 9.17], [1.49, -7.73, 10.35], [1.49, -6.01, 11.51], [2.98, -6.87, 13.71], [1.49, -6.03, 15.97], [1.49, -7.71, 17.23], [2.97, -6.8, 18.35], [0.0, -3.44, 6.95], [1.49, -4.3, 9.17], [-0.0, -5.15, 10.35], [-0.0, -3.44, 11.51], [1.49, -4.29, 13.71], [0.01, -3.43, 15.89], [0.02, -5.13, 17.11], [1.5, -4.18, 18.16], [8.93, -13.74, 6.95], [-0.0, -6.87, 9.17], [8.92, -15.46, 10.35], [8.92, -13.74, 11.51], [0.0, -6.87, 13.71], [8.96, -13.77, 15.95], [8.92, -15.47, 17.17], [-0.02, -6.8, 18.36], [7.44, -11.17, 6.95], [8.93, -12.02, 9.17], [7.44, -12.88, 10.35], [7.44, -11.16, 11.51], [8.93, -12.02, 13.71], [7.44, -11.19, 15.89], [7.5, -12.91, 17.04], [8.93, -11.95, 18.24], [5.95, -8.59, 6.95], [7.44, -9.45, 9.17], [5.95, -10.31, 10.35], [5.95, -8.59, 11.51], [7.44, -9.45, 13.71], [5.91, -8.61, 15.95], [5.96, -10.34, 17.13], [7.5, -9.51, 18.18], [4.46, -6.01, 6.95], [5.95, -6.87, 9.17], [4.46, -7.73, 10.35], [4.46, -6.01, 11.51], [5.95, -6.87, 13.71], [4.43, -6.03, 15.94], [4.46, -7.72, 17.18], [5.97, -6.86, 18.26], [2.98, -3.44, 6.95], [4.46, -4.3, 9.17], [2.97, -5.15, 10.35], [2.97, -3.44, 11.51], [4.46, -4.29, 13.71], [2.98, -3.41, 15.89], [2.97, -5.12, 17.1], [4.46, -4.21, 18.18], [0.0, -13.74, 6.95], [1.49, -14.6, 9.17], [1.49, -2.58, 10.35], [-0.0, -13.74, 11.51], [1.49, -14.6, 13.71], [0.0, -13.69, 15.95], [1.48, -2.51, 17.02], [1.5, -14.62, 18.24], [8.93, -18.9, 6.95], [-0.0, -12.02, 9.17], [10.41, -7.73, 10.35], [8.92, -18.89, 11.51], [0.0, -12.02, 13.71], [8.94, -18.89, 16.0], [10.39, -7.73, 17.14], [-0.04, -12.08, 18.41], [8.93, -8.59, 6.95], [-0.0, -1.72, 9.17], [8.92, -10.31, 10.35], [8.92, -8.59, 11.51], [0.0, -1.72, 13.71], [8.92, -8.58, 15.89], [8.93, -10.31, 16.99], [-0.06, -1.74, 18.21], [7.44, -6.01, 6.95], [8.93, -6.87, 9.17], [7.44, -7.73, 10.35], [7.44, -6.01, 11.51], [8.93, -6.87, 13.71], [7.42, -6.03, 15.9], [7.4, -7.77, 17.03], [8.82, -6.93, 18.24], [4.46, -16.32, 6.95], [5.95, -17.18, 9.17], [5.95, -5.15, 10.35], [4.46, -16.32, 11.51], [5.95, -17.18, 13.71], [4.47, -16.32, 15.88], [5.91, -5.16, 17.03], [5.9, -17.24, 18.18], [5.37, -7.66, 33.89], [5.12, -9.81, 32.59], [3.38, -8.52, 31.31], [5.37, -7.65, 28.61], [5.12, -9.8, 27.32], [3.39, -8.51, 26.02], [4.72, -7.08, 23.44], [5.35, -9.3, 22.88], [3.22, -8.41, 20.31], [3.88, -4.23, 33.89], [3.63, -6.37, 32.59], [1.9, -5.08, 31.31], [3.88, -4.22, 28.61], [3.63, -6.36, 27.32], [1.9, -5.08, 26.02], [3.63, -4.02, 22.95], [3.23, -6.21, 21.73], [1.41, -5.48, 20.14], [0.16, -3.8, 33.89], [-0.09, -5.94, 32.59], [8.59, -12.38, 31.31], [0.16, -3.79, 28.61], [-0.09, -5.93, 27.32], [8.59, -12.38, 26.02], [-0.18, -3.54, 22.22], [-0.64, -5.9, 22.57], [8.19, -13.23, 20.15], [4.62, -14.1, 33.89], [4.38, -16.25, 32.59], [2.64, -14.96, 31.31], [4.63, -14.09, 28.61], [4.38, -16.24, 27.32], [2.64, -14.95, 26.02], [4.87, -14.03, 23.03], [4.39, -16.26, 21.84], [3.18, -14.64, 20.2], [0.91, -13.67, 33.89], [2.15, -2.94, 32.59], [0.41, -1.65, 31.31], [0.91, -13.66, 28.61], [2.15, -2.93, 27.32], [0.41, -1.64, 26.02], [1.66, -13.42, 23.37], [1.93, -2.4, 22.41], [1.38, -1.46, 20.1], [9.09, -8.09, 33.89], [8.84, -10.24, 32.59], [7.1, -8.95, 31.31], [9.09, -8.08, 28.61], [8.84, -10.23, 27.32], [7.1, -8.94, 26.02], [9.07, -8.35, 22.72], [8.62, -9.98, 20.62], [6.77, -8.28, 20.2], [3.14, -10.67, 33.89], [2.89, -12.81, 32.59], [1.15, -11.53, 31.31], [3.14, -10.66, 28.61], [2.89, -12.8, 27.32], [1.15, -11.52, 26.02], [3.27, -10.49, 23.23], [3.26, -12.56, 21.75], [1.48, -11.39, 20.3], [-0.58, -10.24, 33.89], [-0.83, -12.38, 32.59], [7.85, -18.83, 31.31], [-0.58, -10.23, 28.61], [-0.83, -12.38, 27.32], [7.85, -18.82, 26.02], [-0.46, -10.42, 23.25], [-0.55, -12.79, 22.78], [8.48, -19.09, 20.2], [6.11, -17.54, 33.89], [7.35, -6.8, 32.59], [5.62, -5.51, 31.31], [6.11, -17.53, 28.61], [7.35, -6.79, 27.32], [5.62, -5.51, 26.02], [6.05, -17.73, 23.07], [7.0, -7.14, 22.7], [5.15, -5.37, 20.23], [1.65, -7.23, 33.89], [1.4, -9.38, 32.59], [-0.33, -8.09, 31.31], [1.65, -7.22, 28.61], [1.4, -9.37, 27.32], [-0.33, -8.08, 26.02], [1.37, -7.15, 23.16], [1.43, -9.38, 21.87], [-0.3, -8.41, 20.28], [8.34, -14.53, 33.89], [8.1, -16.68, 32.59], [6.36, -15.39, 31.31], [8.34, -14.52, 28.61], [8.1, -16.67, 27.32], [6.36, -15.38, 26.02], [8.22, -15.25, 23.37], [8.18, -17.11, 21.79], [6.45, -16.03, 20.22], [6.86, -11.1, 33.89], [6.61, -13.24, 32.59], [4.87, -11.96, 31.31], [6.86, -11.09, 28.61], [6.61, -13.23, 27.32], [4.87, -11.95, 26.02], [7.09, -10.91, 22.62], [7.08, -13.31, 22.51], [4.88, -11.36, 20.18]], "largest_force_eV_per_A": 0.042}, "notes_on_the_results": {"warnings": ["PtSe₂ has few states at its Fermi level, which its faces, strain or doping can therefore move, and it's calculated without spin–orbit coupling. On this k-mesh its slab shows a gap of 0.34 eV, within which that level is unsure, and the standard errors allow half of it.", "The joined cell has rearranged, moving an atom of Pt in PtSe₂ by 1.4 Å, and another search could end elsewhere.", "The crystals have begun to react or mix, and the values include that. These atoms have lost at least half of their shortest bonds to their own crystal, and are bonded to the other: 1 Se of PtSe₂ (from Pt to Ti).", "The calculated cell of PtSe₂ differs in shape from its measured one by over 5%, so the fit and the strains may not be the real crystal's."]}, "run_times": ["structure search with the learned potential PET-MAD and D3 (260 atoms): 322 s on 16 vCPUs (AMD EPYC).", "r²SCAN+rVV10 relaxation of a slab in our DFT code, 3 runs (108 to 260 atoms): 129 to 2,704 s each on 16 vCPUs (AMD EPYC).", "r²SCAN+rVV10 single point of a slab in our DFT code (260 atoms): 1,247 s on 60 vCPUs (Intel Xeon).", "r²SCAN+rVV10 single point of a slab in our DFT code, 2 runs (108 to 152 atoms): 323 to 325 s each on 16 vCPUs (AMD EPYC, Intel Xeon)."]}